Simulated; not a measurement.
{"formula": "Pt3GaB", "space_group": "R32", "property": "relaxed structure and formation energy", "method": {"name": "r²SCAN", "program": "our DFT code", "known_error": "On alloys and other crystals with few anions or none in our tests, it missed measured formation enthalpies by 0.05 eV per atom and volumes by 1.5% on average. Its competing phases and elements may have used any of our builds. Put on one zero, their energies agreed within 0.13 meV per atom in nine of ten, but about one magnetic run in fifty ended in another state."}, "notes": ["A learned potential took the relaxation's first steps, and DFT finished it. No distortion of lower symmetry was looked for, except any that an order of spins or orbitals brings, so the crystal may be unstable against one.", "The values with spin–orbit coupling rest on a further run, with no atom moved. All the others leave it out. In our tests on six compounds, our DFT code and VASP differed by 0.01 eV per atom on average in the coupling's effect on the formation energy.", "The hull is built from a list of measured and predicted phases of these elements, in the same method. Most of those were relaxed by a learned potential and then loosely by DFT, which in a few left the potential's cell as it was.", "In our tests the cohesive energies of 22 transition metals missed by 0.4 eV per atom on average, and a compound carries its elements' errors in proportion.", "The states at the Fermi level are averaged over about 0.1 eV.", "Our list of phases has no other structure of this formula, so none was compared."], "structure": {"cell": {"a": 5.584, "c": 16.287}, "sites": [["Pt", "18f", 0.0025, 0.44, 0.0861], ["Ga", "6c", 0, 0, 0.1123], ["B", "6c", 0, 0, 0.3324]], "relaxed_in": "r²SCAN", "before_relaxation": {"source": "a calculated one from the Alexandria database", "space_group": "R32", "cell": {"a": 5.634, "c": 16.399}, "sites": [["Pt", "18f", 0.0027, 0.4433, 0.0861], ["Ga", "6c", 0, 0, 0.1109], ["B", "6c", 0, 0, 0.3323]]}}, "values": {"formation_energy_eV_per_atom": -0.445, "energy_above_hull_meV_per_atom": 10, "cohesive_energy_eV_per_atom": 5.66, "band_gap_eV": 0.0, "states_at_fermi_level_per_eV_per_atom": 0.23, "unenhanced_sommerfeld_coefficient_mJ_per_K2_per_mol_of_atoms": 0.54, "density_g_per_cm3": 15.08, "volume_Å3_per_atom": 14.66, "magnetic_order": "none", "formation_energy_with_spin_orbit_eV_per_atom": -0.412, "band_gap_with_spin_orbit_eV": 0.0, "states_at_fermi_level_with_spin_orbit_per_eV_per_atom": 0.28, "dimensions_of_bonding": 3, "is_polar": false, "nearest_neighbours_Å": {"Pt–B": 2.16, "Pt–Ga": 2.49}, "neighbours": {"Pt": "2 B at 2.16 Å (96° apart), 3 Ga (1 at 2.49, 1 at 2.75 and 1 at 3.16 Å) and 6 Pt at 2.80 to 2.87 Å", "Ga": "9 Pt (3 at 2.49, 3 at 2.75 and 3 at 3.16 Å)", "B": "6 Pt at 2.16 Å [BPt₆ trigonal prism]"}, "shortest_distances_of_other_pairs_Å": {"Ga–Ga": 3.66}, "lowest_mixture_of_other_formulas": [{"formula": "Pt2B", "space_group": "Pnnm", "share_of_atoms": 0.6, "formation_energy_eV_per_atom": -0.285, "structure_is_by_analogy": true}, {"formula": "PtGa", "space_group": "P6_3/mmc", "share_of_atoms": 0.4, "formation_energy_eV_per_atom": -0.708, "structure_is_from": "Alexandria"}], "energy_above_that_mixture_meV_per_atom": 10}, "notes_on_the_results": {"notes": ["The formation energy is relative to fcc Pt, α-Ga and α-rhombohedral B.", "The relaxed crystal is itself among the listed phases, one from Alexandria.", "No lower state came from starting with parallel spins.", "It has no gap, as the valence and conduction bands overlap, by at least 0.62 eV.", "With spin–orbit coupling it has no gap, as the valence and conduction bands overlap by at least 0.53 eV. Without it there is none, as they overlap by at least 0.62 eV. The two overlaps come from different k-points, so a change in them needn't all be the coupling's."]}, "run_times": {"relaxation_and_ground_state": ["The learned potential PET-MAD, first guess at the structure, which DFT may not use (10 atoms): 22 s on 4 vCPUs (AMD EPYC).", "Our DFT code, r²SCAN single point, 5 runs (10 atoms): from 11 s (245 k-points, light settings) to 27 s (675 k-points) on 4 vCPUs (AMD EPYC), summing to 85 s.", "Our DFT code, r²SCAN relaxation (10 atoms, 320 k-points, 9 steps): 17 s on 16 vCPUs (AMD EPYC).", "Our DFT code, r²SCAN single point with band energies, 2 runs (10 atoms, 7×7×7 k-mesh): 12 s (bands at 165 k-points) and 17 s (bands at 581 k-points) on 16 vCPUs (AMD EPYC).", "Our DFT code, r²SCAN single point with band energies, 2 runs (10 atoms, 7×7×7 k-mesh): 19 s (bands at 15 k-points) and 21 s (bands at 29 k-points) on 4 vCPUs (AMD EPYC).", "Our DFT code, r²SCAN single point with density of states (10 atoms, 196 k-points, 1,568-point k-mesh for the density of states): 12 s on 16 vCPUs (AMD EPYC).", "Our DFT code, r²SCAN+SOC single point with density of states (10 atoms, 196 k-points, 1,568-point k-mesh for the density of states): 32 s on 16 vCPUs (AMD EPYC).", "Our DFT code, r²SCAN+SOC single point with band energies (10 atoms, 196 k-points, bands at 10 k-points): 16 s on 16 vCPUs (AMD EPYC).", "Together these used 38 vCPU-minutes."]}}